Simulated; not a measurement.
{"formula": "YbPdAl", "space_group": "Pnma", "property": "plasma frequency and Fermi velocity", "method": {"name": "r²SCAN", "program": "The DFT code and BoltzTraP2 26.3.1", "known_error": "In our tests on 28 metals, its plasma frequencies missed the measured ones by 13% in the median and were mostly too high, most of all in the magnets Fe and FeSn, at 1.7 and 2.6 times the measured."}, "notes": ["BoltzTraP2 interpolated the bands from 1038 irreducible k-points. The sums over the Fermi surface are at 300 K, without spin–orbit coupling. The plasma frequency is Drude's, unscreened. All electrons are taken to have one mean free path λ, which isn't calculated. Correlations that make electrons heavier are left out.", "The remaining notes are on the crystal's structure and ground state.", "r²SCAN binds trivalent Yb too weakly, by about 0.6 eV for each Yb atom beyond its usual error, and divalent YbCl₂ by 0.4, in our tests against measurement. It also puts Yb's filled 4f levels too high, which narrows the gap of a compound of divalent Yb or closes it."], "caution": "The crystal's structure or ground state is in some doubt; see the notes after the results.", "structure": {"cell": {"a": 6.952, "b": 4.285, "c": 7.897}, "sites": [["Yb", "4c", 0.0315, 0.25, 0.1774], ["Pd", "4c", 0.2755, 0.25, 0.8764], ["Al", "4c", 0.1387, 0.25, 0.5602]], "relaxed_in": "r²SCAN", "starting_structure": "a calculated one from the Materials Project"}, "values": {"plasma_frequency_eV": 3.19, "rms_fermi_velocity_1e5_m_per_s": 2.93, "resistivity_times_mean_free_path_1e-16_ohm_m2": 15.5, "lowest_plasma_frequency_eV": 1.87, "highest_plasma_frequency_eV": 4.01, "resistivity_times_mean_free_path_along_best_axis_1e-16_ohm_m2": 9.44, "resistivity_times_mean_free_path_along_worst_axis_1e-16_ohm_m2": 43.4}, "ground_state": {"method": "r²SCAN", "program": "dft", "energy_above_hull_meV_per_atom": 0, "magnetic_order": "none"}, "notes_on_the_results": {"notes": ["The plasma frequency is 4.01 eV along b, 3.29 along a and 1.87 along c, with a root mean square of 3.19. On their own k-mesh, these sums have 0.89 states per eV and atom at the Fermi level.", "The resistivity times λ is 9.44 × 10⁻¹⁶ Ω m² along b, 15.5 along a and 43.4 along c, with a harmonic mean of 15.5.", "The remaining notes are on the crystal's structure and ground state.", "Learned potentials relaxed some other structures of this formula and put them higher, and DFT didn't calculate them, so one may still be lower.", "Spin–orbit coupling takes the ground state's density of states at the Fermi level from 0.91 to 2.11 per eV per atom. So large a change may come from a sharp peak, and is then unreliable."]}, "run_times": {"this_property": ["r²SCAN single point with band energies, 8 runs (12 atoms, 200 k-points): from 17 s (bands at 69 k-points) to 48 s (bands at 519 k-points) on 16 vCPUs (AMD EPYC), summing to 4.6 min.", "BoltzTraP2, band interpolation and Boltzmann transport, 4 runs (12 atoms): from 10 s (34 bands, 69 irreducible k-points) to 21 s (36 bands, 1,038 irreducible k-points) on 4 vCPUs (AMD EPYC), summing to 57 s.", "Together these used 77 vCPU-minutes."]}}